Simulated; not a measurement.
{"formula": "Hf4CoGe", "space_group": "P4/mcc", "property": "plasma frequency and Fermi velocity", "method": {"name": "r²SCAN", "program": "The DFT code and BoltzTraP2 26.3.1", "known_error": "In our tests on 28 metals, its plasma frequencies missed the measured ones by 13% in the median and were mostly too high, most of all in the magnets Fe and FeSn, at 1.7 and 2.6 times the measured."}, "notes": ["BoltzTraP2 interpolated the bands from 594 irreducible k-points. The sums over the Fermi surface are at 300 K, without spin–orbit coupling. The plasma frequency is Drude's, unscreened. All electrons are taken to have one mean free path λ, which isn't calculated. Correlations that make electrons heavier are left out.", "These are the figures of the magnetic order that is given, and can change much with that order.", "The remaining notes are on the crystal's structure and ground state.", "r²SCAN puts the magnetic metals Cr, Fe and Co too low in energy beside many of their compounds, so one that has been made can seem unstable, most of all where that element is among its competing phases."], "caution": "The crystal's structure or ground state is in some doubt; see the notes after the results.", "structure": {"cell": {"a": 6.44, "c": 5.388}, "sites": [["Hf", "8m", 0.1508, 0.3241, 0], ["Co", "2a", 0, 0, 0.25], ["Ge", "2c", 0.5, 0.5, 0.25]], "relaxed_in": "r²SCAN", "starting_structure": "a calculated one from the Alexandria database"}, "values": {"plasma_frequency_eV": 2.64, "rms_fermi_velocity_1e5_m_per_s": 2.05, "resistivity_times_mean_free_path_1e-16_ohm_m2": 17.6, "lowest_plasma_frequency_eV": 2.25, "highest_plasma_frequency_eV": 3.29, "resistivity_times_mean_free_path_along_best_axis_1e-16_ohm_m2": 13.6, "resistivity_times_mean_free_path_along_worst_axis_1e-16_ohm_m2": 20.7, "spin_polarisation_of_current_percent": 3}, "ground_state": {"method": "r²SCAN", "program": "dft", "energy_above_hull_meV_per_atom": 69, "magnetic_order": "ferromagnetic", "kind_of_order_is_decided_in_this_method": false}, "notes_on_the_results": {"notes": ["The plasma frequency is 2.25 eV in the ab plane and 3.29 along c, with a root mean square of 2.64.", "The resistivity times λ is 20.7 × 10⁻¹⁶ Ω m² in the ab plane and 13.6 along c, with a harmonic mean of 17.6.", "The mean plasma frequency is 1.90 eV for the majority spin and 1.83 eV for the minority spin, which add in squares. In these sums the two spins have 0.63 and 0.55 states per eV and atom, with root-mean-square velocities of 2.02 and 2.09 × 10⁵ m/s. With one relaxation time, the current's spin polarisation is 3%, in favour of the majority spin.", "The remaining notes are on the crystal's structure and ground state.", "The magnetic order is undecided, since the lowest states are too close to rank with confidence. DFT often gives a metal weak moments that the real one lacks, so this one's may not be real."]}, "run_times": {"this_property": ["r²SCAN single point with band energies, 7 runs (12 atoms, 384 k-points, spin-polarised): from 40 s (bands at 42 k-points) to 1.8 min (bands at 320 k-points) on 16 vCPUs, summing to 7.4 min.", "BoltzTraP2, band interpolation and Boltzmann transport, 4 runs (12 atoms): from 7 s (15 bands, 42 irreducible k-points) to 9 s (17 bands, 594 irreducible k-points) on 4 vCPUs (AMD EPYC), summing to 30 s.", "Together these used 2.0 vCPU-hours."]}}